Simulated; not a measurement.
{"formula": "Rb2ScSi4O10F", "space_group": "I4/m", "property": "large polarons", "method": {"name": "r²SCAN, by Fröhlich's model and Feynman's solution of it, from the band masses, the Born charges and the vibrations at Γ", "program": "dft", "known_error": "In our tests on six simple semiconductors and halides, the electrons' coupling lay within 20% of the value that follows from measurements in five (listed by Devreese, arXiv:cond-mat/0004497) and was half of it in CuCl (whose measured phonon we took from memory), and holes, edges of d or f bands and compounds of Pb, Bi or Po weren't tested."}, "notes": ["Masses are in electron masses, at the polar phonons' energy from each band edge, and α is the Fröhlich coupling. The model leaves out short-range forces, which can trap a carrier whatever its α.", "Here k is in the reciprocal vectors of the cell that is given.", "The remaining notes are on the crystal's structure and ground state.", "The gap in r²SCAN is typically 20 to 30% too narrow, by our tests."], "caution": "Some of these results are doubtful; see the notes after them.", "values": {"electron_frohlich_coupling": 2.69, "electron_polaron_binding_meV": 177, "electron_polaron_mass_m_e": 0.89, "hole_frohlich_coupling": 7.85, "hole_polaron_binding_meV": null, "hole_polaron_mass_m_e": null, "mean_longitudinal_polar_phonon_meV": 63}, "structure": {"cell": {"a": 11.3, "c": 8.328}, "sites": [["Rb", "8h", 0.1866, 0.191, 0], ["Sc", "4e", 0, 0, 0.2572], ["Si", "16i", 0.009, 0.6863, 0.3097], ["O", "8h", 0.1794, 0.4582, 0], ["O", "16i", 0.0006, 0.8164, 0.2415], ["O", "16i", 0.1156, 0.3849, 0.284], ["F", "2a", 0, 0, 0], ["F", "2b", 0, 0, 0.5]], "relaxed_in": "r²SCAN", "starting_structure": "a measured one from the Crystallography Open Database"}, "ground_state": {"method": "r²SCAN", "program": "dft", "energy_above_hull_meV_per_atom": 0, "magnetic_order": "none"}, "notes_on_the_results": {"notes": ["ε∞ is 2.50 and ε₀ is 6.20, and 1/ε∞ − 1/ε₀, as a mean over directions, is 0.238. The longitudinal polar modes that screen most lie between 15 and 145 meV. One mean stands for them only roughly.", "Electrons, at Γ: the conductivity mass is 0.52, and α uses ⟨√m⟩² = 0.52. Summed over the polar modes, α is 2.69, and with a mean phonon of 63 meV the length √(ħ/2mω) is 10.8 Å. The polaron is bound by 177 meV, and its mass is 0.89.", "Holes, at the zone-boundary point k = (1, 0, 0): the conductivity mass is 3.9, and α uses ⟨√m⟩² = 4.3. Summed over the polar modes, α is 7.85, and with a mean phonon of 63 meV the length √(ħ/2mω) is 3.7 Å. The polaron is bound by 597 meV, and its mass is 200. With the band's anisotropy, the coupling is taken to add to the polaron's mass as α = 8.69 would in a round band. By direction and band, the masses run from about 2.8 to 9.9 or more, so one mass stands for them only roughly. The polaron's binding and mass count as no value, since so strongly coupled a carrier may well trap itself and hop, which a large polaron's model doesn't describe."]}, "run_times": {"this_property": ["r²SCAN DFPT Γ-point phonons, permittivity and Born charges with their ground state (36 atoms, 3×3×3 k-mesh, further k-points of its own for the field's response): 78 s on 16 vCPUs (AMD EPYC).", "r²SCAN single point with band energies, 2 runs (36 atoms, 3×3×3 k-mesh, bands at 49 k-points): 18 s each on 16 vCPUs (AMD EPYC).", "Together these used 30 vCPU-minutes."]}}